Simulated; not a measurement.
{"series": "Loss of AsH3 from Ti(AsH3)Z4 as a neutral molecule, in the gas", "what_changes": "the ligand Z, which stays", "about": "These values are gathered from the members' own records, and the series may have further members that aren't given here. A pair of members is compared in the methods that have both. The methods disagree on it if two put it in opposite orders, each by more than any stated margin, and it's otherwise too close to tell if one is within that margin. Signs are counted likewise. A percentage is null where the mean size is within the margin. Agreement between methods doesn't show that they're right.", "quantities": [{"quantity": "the reaction's enthalpy at 298 K, in kJ/mol", "methods_and_checks": ["Single points, in Gaussian bases, on PBE0-D3(BJ) structures, with shared vibrational and spin–orbit terms. CCSD(T) is in a triple-zeta basis, with MP2's correction to quadruple zeta. A member may never have been made. The check that follows covers only the members that are marked as within it. On 25 measured binding enthalpies of neutral ligands (mostly CO on transition metals, and amines and ethers on group 13), ωB97M-V is off by a mean of 13 kJ/mol (12%), and misses the marks that were set beforehand."], "members": [{"member": "TiF4(AsH3) (Z = F)", "ωB97M-V": 10.9, "PBE0-D3(BJ)": 12.5, "r²SCAN-D4": 11.8, "ωB97M(2)": 12.9, "CCSD(T)": 12.8}, {"member": "TiCl4(AsH3) (Z = Cl)", "ωB97M-V": 2.9, "PBE0-D3(BJ)": 11.1, "r²SCAN-D4": 3.2, "ωB97M(2)": 7.1, "CCSD(T)": 4.4}, {"member": "Ti(NMe2)4(AsH3) (Z = NMe2, dimethylamido)", "note": "In the lowest form found, AsH3 is only loosely held, over 1.3 times the sum of the covalent radii from the centre.", "ωB97M-V": 12.2, "PBE0-D3(BJ)": 13.7, "r²SCAN-D4": 9.4, "ωB97M(2)": 11.4, "CCSD(T)": 13.8}, {"member": "Ti(OMe)4(AsH3) (Z = OMe, methoxo)", "note": "In the lowest form found, AsH3 is only loosely held, over 1.3 times the sum of the covalent radii from the centre.", "ωB97M-V": 11.0, "PBE0-D3(BJ)": 11.6, "r²SCAN-D4": 9.7, "ωB97M(2)": 10.3, "CCSD(T)": 12.5}], "agreement": {"margin": 4.0, "all methods": {"on_each_member's_sign": {"agree": 3, "disagree": 0, "too_close_to_tell": 1}, "on_each_pair's_order": {"agree": 0, "disagree": 0, "too_close_to_tell": 6}}, "PBE0-D3(BJ) against ωB97M-V": {"on_each_member's_sign": {"agree": 3, "disagree": 0, "too_close_to_tell": 1}, "on_each_pair's_order": {"agree": 0, "disagree": 0, "too_close_to_tell": 6}, "mean_difference": 2.97, "mean_absolute_difference_as_percent_of_the_mean_size": 32.2, "mean_absolute_difference_in_changes_between_members_as_percent_of_their_mean_size": 81.8}, "r²SCAN-D4 against ωB97M-V": {"on_each_member's_sign": {"agree": 3, "disagree": 0, "too_close_to_tell": 1}, "on_each_pair's_order": {"agree": 3, "disagree": 0, "too_close_to_tell": 3}, "mean_difference": -0.725, "mean_absolute_difference_as_percent_of_the_mean_size": 14.3, "mean_absolute_difference_in_changes_between_members_as_percent_of_their_mean_size": 45.4}, "ωB97M(2) against ωB97M-V": {"on_each_member's_sign": {"agree": 3, "disagree": 0, "too_close_to_tell": 1}, "on_each_pair's_order": {"agree": 2, "disagree": 0, "too_close_to_tell": 4}, "mean_difference": 1.18, "mean_absolute_difference_as_percent_of_the_mean_size": 20.8, "mean_absolute_difference_in_changes_between_members_as_percent_of_their_mean_size": 63.2}, "CCSD(T) against ωB97M-V": {"on_each_member's_sign": {"agree": 3, "disagree": 0, "too_close_to_tell": 1}, "on_each_pair's_order": {"agree": 3, "disagree": 0, "too_close_to_tell": 3}, "mean_difference": 1.63, "mean_absolute_difference_as_percent_of_the_mean_size": 17.6, "mean_absolute_difference_in_changes_between_members_as_percent_of_their_mean_size": 4.6}}}, {"quantity": "the length of the bond that breaks, in Å", "methods_and_checks": ["Relaxed in PBE0-D3(BJ), in the DFT code. On 33 measured gas-phase bond lengths, PBE0-D3(BJ) is off by a mean of 0.009 Å (0.5%), and passes the marks that were set beforehand."], "members": [{"member": "TiF4(AsH3) (Z = F)", "PBE0-D3(BJ)": 3.098}, {"member": "TiCl4(AsH3) (Z = Cl)", "PBE0-D3(BJ)": 2.856}]}]}